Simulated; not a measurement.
{"material": "amorphous Ho₀.₉Ti₀.₁O₁.₅₅ on Ge", "family": "amorphous insulators on silicon, germanium and other cubic channels", "design": {"channel": "Ge", "host": "Ho", "guest": "Ti", "share": 0.1, "nitrogen": 0}, "what": "one periodic stack of amorphous Ho₀.₉Ti₀.₁O₁.₅₅ and Ge(001), with two interfaces", "formula": "Ho42Ti5Ge88O89", "method": "A stack is periodic, with two abrupt interfaces on Ge(001), and has no native oxide, interlayer, hydrogen or fixed charge. The insulator has just enough extra anions to take the electrons of the faces' cut bonds. The insulator was melted and quenched between the faces by the learned potential PET-MAD, with every mass set to 25 u, under restraints that keep the channel whole, its back bonds free of anions, the anions apart and the film unpolarised. Then r²SCAN relaxed it for up to about eight steps at one k-point, with the channel's inner planes held, and lined up the two sides by the potentials at their atoms. The insulator's edges are medians over 6 cells of the glass alone, which PET-MAD quenched and r²SCAN relaxed. They are from PBE0 with 1/ε∞ of exact exchange, in one snapshot of PET-MAD's zero-point and 300 K vibrations. The channel's edges are HSE06's at r²SCAN's lattice, with the valence edge raised as spin–orbit coupling raises r²SCAN's. The code is our DFT code, but for the channel's lattice and spin–orbit shift and the glass's ε∞, which are VASP's.", "check_against_measurements": {"summary": "This method failed its check, against internal photoemission from one group on 12 channels and photoemission from seven groups on silicon. Between channels, a change in the insulator's conduction edge over the channel's valence edge was 0.68 eV off (root mean square), where 0.5 was allowed and predicting no change gives 0.70. A change of insulator was 0.69 eV off for electrons, against 0.64, and 0.87 for holes, against 0.92. Without silica, both were about twice as far off as predicting no change. Against internal photoemission, the conduction edges of insulators other than silica lay 0.5 eV too low on silicon, on average, and 0.5 eV too high on germanium. Barriers for holes were 0.7 eV too high on average, and Al₂O₃'s and HfO₂'s on silicon 0.9 to 2.3 eV too high. Nine of the alloy channels weren't compared, SiGe among them. The channel's gap, which the barrier for electrons subtracts, is unchecked, as are the density, the permittivity and the bonds.", "properties": {}}, "known_limit": "Where our DFT code holds a lanthanide's 4f shell in the core, it uses pslibrary's PAW files with an added f projector. That projector was set by agreement with VASP, so a repeat in VASP isn't wholly independent.", "caveats": ["The potential feels no long-range field, and it sets where the ions near the interface end up, and so the interface's dipole. Melting eight pairs again in r²SCAN moved their mean barriers by up to 0.7 eV, and the standard errors leave that out.", "A stack has a gap if r²SCAN gives it over 0.3 eV at its one k-point. The others are averaged in, and the mean is unsound if they are the majority.", "The learned potential treated Ho as Y. DFT has Ho with its 4f shell in the core, so the edges leave out any 4f levels.", "By our own rule, a cell is partly crystallised if its cations' strongest Bragg peak is over half a perfect crystal's. Glassy ones have 0.15 to 0.4 of it, and some lie between.", "The hybrid's gaps of these glasses can miss those of real films by about 2 eV either way. Silica's is 9.9 eV against a measured 8.9 (Afanas'ev and Stesmans, 2000)."], "this_stack": {"electron_barrier_ev": 3.184, "hole_barrier_ev": 1.956, "r2scan_gap_at_one_k_point_ev": 0.248}, "mean_of_all_stacks": {"electron_barrier_ev": 2.555, "hole_barrier_ev": 2.584, "percent_with_a_gap": 90.0}, "partly_crystallised": false, "strongest_bragg_peak_of_the_cations": 0.27, "mean_atom_of_the_channel_faces": {"bonds_to_insulator_anions": 1.875, "bonds_to_insulator_cations": 0.0, "bonds_along_the_face": 0.125, "share_with_under_four_bonds": 0.0}, "largest_force_left_ev_angstrom": 0.095, "quench_ps": 13.8, "structure_from_learned_potential": {"lattice_angstrom": [[11.361, 0.0, 0.0], [0.0, 11.361, 0.0], [0.0, 0.0, 32.14]], "sites_fractional": [["Ge", 0.9671, 0.9816, 0.4371], ["Ge", 0.2829, 0.2641, 0.4506], ["Ge", 0.0406, 0.4938, 0.4375], ["Ge", 0.2241, 0.7244, 0.4405], ["Ge", 0.5494, 0.011, 0.4534], ["Ge", 0.7294, 0.2447, 0.4451], ["Ge", 0.4705, 0.4934, 0.4479], ["Ge", 0.7873, 0.7416, 0.4486], ["Ge", 0.1511, 0.3586, 0.3958], ["Ge", 0.3911, 0.116, 0.4074], ["Ge", 0.1213, 0.8747, 0.3984], ["Ge", 0.3711, 0.6221, 0.3974], ["Ge", 0.6162, 0.3829, 0.4021], ["Ge", 0.8616, 0.1294, 0.3967], ["Ge", 0.6404, 0.8657, 0.4043], ["Ge", 0.8893, 0.6139, 0.3984], ["Ge", 0.0012, 0.2491, 0.355], ["Ge", 0.2557, 0.0035, 0.3578], ["Ge", 0.0009, 0.7487, 0.3533], ["Ge", 0.2525, 0.4993, 0.3517], ["Ge", 0.4989, 0.2488, 0.3569], ["Ge", 0.7455, 0.9958, 0.3538], ["Ge", 0.5034, 0.7525, 0.357], ["Ge", 0.749, 0.4989, 0.356], ["Ge", 0.125, 0.125, 0.3093], ["Ge", 0.375, 0.375, 0.3093], ["Ge", 0.125, 0.625, 0.3093], ["Ge", 0.375, 0.875, 0.3093], ["Ge", 0.625, 0.125, 0.3093], ["Ge", 0.875, 0.375, 0.3093], ["Ge", 0.625, 0.625, 0.3093], ["Ge", 0.875, 0.875, 0.3093], ["Ge", 0.0, 0.0, 0.2651], ["Ge", 0.25, 0.25, 0.2651], ["Ge", 0.0, 0.5, 0.2651], ["Ge", 0.25, 0.75, 0.2651], ["Ge", 0.5, 0.0, 0.2651], ["Ge", 0.75, 0.25, 0.2651], ["Ge", 0.5, 0.5, 0.2651], ["Ge", 0.75, 0.75, 0.2651], ["Ge", 0.125, 0.375, 0.2209], ["Ge", 0.375, 0.125, 0.2209], ["Ge", 0.125, 0.875, 0.2209], ["Ge", 0.375, 0.625, 0.2209], ["Ge", 0.625, 0.375, 0.2209], ["Ge", 0.875, 0.125, 0.2209], ["Ge", 0.625, 0.875, 0.2209], ["Ge", 0.875, 0.625, 0.2209], ["Ge", 0.0, 0.25, 0.1767], ["Ge", 0.25, 0.0, 0.1767], ["Ge", 0.0, 0.75, 0.1767], ["Ge", 0.25, 0.5, 0.1767], ["Ge", 0.5, 0.25, 0.1767], ["Ge", 0.75, 0.0, 0.1767], ["Ge", 0.5, 0.75, 0.1767], ["Ge", 0.75, 0.5, 0.1767], ["Ge", 0.125, 0.125, 0.1326], ["Ge", 0.375, 0.375, 0.1326], ["Ge", 0.125, 0.625, 0.1326], ["Ge", 0.375, 0.875, 0.1326], ["Ge", 0.625, 0.125, 0.1326], ["Ge", 0.875, 0.375, 0.1326], ["Ge", 0.625, 0.625, 0.1326], ["Ge", 0.875, 0.875, 0.1326], ["Ge", 0.9981, 0.009, 0.0867], ["Ge", 0.2457, 0.2497, 0.0893], ["Ge", 0.9996, 0.5039, 0.0898], ["Ge", 0.2466, 0.7525, 0.0876], ["Ge", 0.5031, 0.0005, 0.0879], ["Ge", 0.7502, 0.2489, 0.0848], ["Ge", 0.5038, 0.5016, 0.0879], ["Ge", 0.7477, 0.7487, 0.0892], ["Ge", 0.124, 0.3816, 0.0474], ["Ge", 0.3716, 0.1248, 0.0468], ["Ge", 0.1265, 0.8863, 0.0438], ["Ge", 0.3761, 0.627, 0.0459], ["Ge", 0.6338, 0.3876, 0.0413], ["Ge", 0.8729, 0.1227, 0.0366], ["Ge", 0.6362, 0.8797, 0.0438], ["Ge", 0.8801, 0.6323, 0.0462], ["Ge", 0.9885, 0.2812, 0.9995], ["Ge", 0.2734, 0.985, 0.9974], ["Ge", 0.9724, 0.7887, 0.0049], ["Ge", 0.2692, 0.4843, 0.003], ["Ge", 0.4834, 0.2685, 0.0072], ["Ge", 0.8016, 0.9372, 0.9963], ["Ge", 0.4877, 0.7688, 0.0046], ["Ge", 0.7833, 0.5007, 0.9959], ["O", 0.1337, 0.0126, 0.8112], ["Ho", 0.1951, 0.9472, 0.5915], ["O", 0.4064, 0.8326, 0.6879], ["Ho", 0.2755, 0.7574, 0.8193], ["O", 0.2224, 0.7764, 0.7494], ["O", 0.7675, 0.6535, 0.4924], ["O", 0.4866, 0.5709, 0.4947], ["Ho", 0.8647, 0.4947, 0.5189], ["Ho", 0.9214, 0.1407, 0.6095], ["Ho", 0.8819, 0.9259, 0.6898], ["O", 0.4691, 0.4551, 0.7301], ["Ti", 0.4479, 0.7569, 0.9077], ["O", 0.9359, 0.3206, 0.5652], ["Ho", 0.0087, 0.6963, 0.6244], ["O", 0.8833, 0.8647, 0.4656], ["Ho", 0.9605, 0.866, 0.8383], ["Ho", 0.8673, 0.4308, 0.6213], ["Ho", 0.7554, 0.0919, 0.772], ["Ti", 0.9525, 0.2456, 0.8413], ["O", 0.3546, 0.848, 0.5688], ["O", 0.9504, 0.741, 0.7838], ["Ho", 0.9272, 0.9339, 0.5344], ["O", 0.4449, 0.9105, 0.8991], ["O", 0.6034, 0.0926, 0.8807], ["Ho", 0.9729, 0.3603, 0.7279], ["Ho", 0.3941, 0.2838, 0.8433], ["Ho", 0.5524, 0.2908, 0.7584], ["O", 0.5089, 0.6443, 0.5711], ["O", 0.1452, 0.8418, 0.8665], ["O", 0.3729, 0.3707, 0.9898], ["Ho", 0.3445, 0.0522, 0.7841], ["O", 0.8011, 0.0897, 0.5515], ["O", 0.5368, 0.6183, 0.6768], ["O", 0.0662, 0.8164, 0.5622], ["Ho", 0.1562, 0.0325, 0.8838], ["O", 0.9347, 0.415, 0.8275], ["O", 0.0565, 0.482, 0.8912], ["O", 0.0545, 0.0737, 0.5642], ["O", 0.2619, 0.565, 0.7026], ["O", 0.3629, 0.2478, 0.7743], ["O", 0.1211, 0.6152, 0.4632], ["Ho", 0.7011, 0.2714, 0.5523], ["Ho", 0.0682, 0.6589, 0.7381], ["Ho", 0.5594, 0.9426, 0.8414], ["O", 0.2562, 0.0388, 0.9471], ["O", 0.5686, 0.0757, 0.6347], ["Ho", 0.208, 0.8864, 0.6897], ["Ho", 0.405, 0.7366, 0.6218], ["O", 0.0108, 0.4113, 0.4826], ["Ho", 0.5602, 0.5692, 0.8211], ["O", 0.7457, 0.2617, 0.7434], ["O", 0.0913, 0.224, 0.8668], ["O", 0.3173, 0.688, 0.89], ["O", 0.7567, 0.9243, 0.9444], ["O", 0.2908, 0.0468, 0.6425], ["Ho", 0.2772, 0.4152, 0.7517], ["O", 0.0172, 0.2298, 0.7781], ["O", 0.6746, 0.6154, 0.7709], ["O", 0.3486, 0.0922, 0.8498], ["O", 0.0384, 0.5193, 0.646], ["O", 0.8697, 0.1109, 0.8278], ["Ho", 0.7022, 0.2023, 0.6743], ["Ho", 0.4494, 0.7677, 0.5191], ["Ho", 0.7946, 0.0669, 0.8928], ["O", 0.1649, 0.337, 0.7049], ["Ti", 0.0638, 0.0783, 0.7677], ["O", 0.7815, 0.3193, 0.4894], ["O", 0.4298, 0.4378, 0.6304], ["O", 0.0488, 0.0115, 0.6526], ["O", 0.7325, 0.806, 0.6979], ["O", 0.3862, 0.6124, 0.7934], ["O", 0.5118, 0.2862, 0.5667], ["O", 0.3766, 0.8681, 0.9867], ["O", 0.712, 0.0371, 0.7105], ["O", 0.6936, 0.434, 0.6722], ["Ho", 0.1131, 0.6743, 0.9035], ["O", 0.9465, 0.2607, 0.6678], ["O", 0.2417, 0.2795, 0.6233], ["Ho", 0.2186, 0.4588, 0.644], ["O", 0.9808, 0.5881, 0.5606], ["O", 0.7324, 0.4743, 0.5673], ["O", 0.636, 0.1363, 0.4702], ["O", 0.5443, 0.1757, 0.9709], ["O", 0.3771, 0.3806, 0.4699], ["Ho", 0.8461, 0.5915, 0.8003], ["O", 0.544, 0.3799, 0.8188], ["Ho", 0.1861, 0.349, 0.9166], ["O", 0.19, 0.0623, 0.7308], ["Ho", 0.4457, 0.1006, 0.9189], ["O", 0.7532, 0.8935, 0.8539], ["O", 0.1006, 0.4774, 0.7709], ["O", 0.822, 0.631, 0.6353], ["Ho", 0.4366, 0.4679, 0.5586], ["O", 0.5873, 0.8235, 0.6179], ["O", 0.2138, 0.2254, 0.4961], ["Ho", 0.4267, 0.2093, 0.6248], ["O", 0.9738, 0.9959, 0.892], ["O", 0.759, 0.2599, 0.6147], ["O", 0.0007, 0.0572, 0.4825], ["O", 0.5342, 0.7121, 0.9564], ["O", 0.767, 0.5696, 0.9477], ["O", 0.8845, 0.3877, 0.9773], ["Ho", 0.1553, 0.1701, 0.6692], ["O", 0.5202, 0.2705, 0.6846], ["Ho", 0.8617, 0.4561, 0.8965], ["Ho", 0.1466, 0.6542, 0.5366], ["Ti", 0.531, 0.4498, 0.6752], ["O", 0.0815, 0.2446, 0.9597], ["O", 0.4145, 0.8809, 0.8003], ["O", 0.9332, 0.9981, 0.7523], ["Ti", 0.1043, 0.4756, 0.8304], ["O", 0.9217, 0.7073, 0.8763], ["O", 0.018, 0.7799, 0.6878], ["O", 0.56, 0.7289, 0.8679], ["O", 0.8949, 0.5378, 0.7331], ["O", 0.7363, 0.5631, 0.859], ["Ho", 0.7001, 0.6767, 0.5857], ["O", 0.5623, 0.0909, 0.7869], ["O", 0.534, 0.932, 0.4999], ["O", 0.2676, 0.5584, 0.5773], ["O", 0.2083, 0.5182, 0.9552], ["O", 0.8546, 0.2665, 0.8877], ["O", 0.245, 0.4043, 0.8385], ["Ho", 0.4028, 0.6689, 0.7284], ["O", 0.0302, 0.7359, 0.9596], ["O", 0.8026, 0.0076, 0.6342], ["O", 0.1281, 0.6279, 0.832], ["O", 0.2744, 0.761, 0.4906], ["O", 0.207, 0.7831, 0.6327], ["Ho", 0.7464, 0.7351, 0.8992], ["Ho", 0.0344, 0.2239, 0.5172], ["Ho", 0.7359, 0.62, 0.7014], ["O", 0.7845, 0.8335, 0.5629], ["Ho", 0.5852, 0.9161, 0.6784], ["Ho", 0.6718, 0.9781, 0.5854], ["O", 0.3557, 0.2697, 0.9082]]}, "structure_after_r2scan": {"lattice_angstrom": [[11.361, 0.0, 0.0], [0.0, 11.361, 0.0], [0.0, 0.0, 32.14]], "sites_fractional": [["Ge", 0.9629, 0.9836, 0.4374], ["Ge", 0.2626, 0.2665, 0.4481], ["Ge", 0.0285, 0.5, 0.4384], ["Ge", 0.2204, 0.7205, 0.4413], ["Ge", 0.5356, 0.0073, 0.45], ["Ge", 0.7301, 0.2345, 0.4456], ["Ge", 0.4614, 0.4905, 0.4495], ["Ge", 0.7893, 0.7409, 0.4483], ["Ge", 0.1371, 0.3652, 0.3945], ["Ge", 0.3801, 0.1193, 0.4054], ["Ge", 0.1211, 0.8756, 0.4001], ["Ge", 0.3683, 0.6211, 0.3974], ["Ge", 0.6158, 0.3806, 0.4045], ["Ge", 0.8599, 0.1268, 0.3949], ["Ge", 0.6349, 0.8621, 0.4029], ["Ge", 0.8841, 0.6158, 0.396], ["Ge", 0.998, 0.2474, 0.3539], ["Ge", 0.2526, 0.0015, 0.3571], ["Ge", 0.0014, 0.7503, 0.3539], ["Ge", 0.2502, 0.4983, 0.352], ["Ge", 0.4978, 0.2493, 0.3578], ["Ge", 0.7427, 0.9925, 0.3537], ["Ge", 0.5007, 0.7496, 0.3562], ["Ge", 0.7452, 0.4963, 0.356], ["Ge", 0.125, 0.125, 0.3093], ["Ge", 0.375, 0.375, 0.3093], ["Ge", 0.125, 0.625, 0.3093], ["Ge", 0.375, 0.875, 0.3093], ["Ge", 0.625, 0.125, 0.3093], ["Ge", 0.875, 0.375, 0.3093], ["Ge", 0.625, 0.625, 0.3093], ["Ge", 0.875, 0.875, 0.3093], ["Ge", 0.0, 0.0, 0.2651], ["Ge", 0.25, 0.25, 0.2651], ["Ge", 0.0, 0.5, 0.2651], ["Ge", 0.25, 0.75, 0.2651], ["Ge", 0.5, 0.0, 0.2651], ["Ge", 0.75, 0.25, 0.2651], ["Ge", 0.5, 0.5, 0.2651], ["Ge", 0.75, 0.75, 0.2651], ["Ge", 0.125, 0.375, 0.2209], ["Ge", 0.375, 0.125, 0.2209], ["Ge", 0.125, 0.875, 0.2209], ["Ge", 0.375, 0.625, 0.2209], ["Ge", 0.625, 0.375, 0.2209], ["Ge", 0.875, 0.125, 0.2209], ["Ge", 0.625, 0.875, 0.2209], ["Ge", 0.875, 0.625, 0.2209], ["Ge", 0.0, 0.25, 0.1767], ["Ge", 0.25, 0.0, 0.1767], ["Ge", 0.0, 0.75, 0.1767], ["Ge", 0.25, 0.5, 0.1767], ["Ge", 0.5, 0.25, 0.1767], ["Ge", 0.75, 0.0, 0.1767], ["Ge", 0.5, 0.75, 0.1767], ["Ge", 0.75, 0.5, 0.1767], ["Ge", 0.125, 0.125, 0.1326], ["Ge", 0.375, 0.375, 0.1326], ["Ge", 0.125, 0.625, 0.1326], ["Ge", 0.375, 0.875, 0.1326], ["Ge", 0.625, 0.125, 0.1326], ["Ge", 0.875, 0.375, 0.1326], ["Ge", 0.625, 0.625, 0.1326], ["Ge", 0.875, 0.875, 0.1326], ["Ge", 0.9981, 0.0094, 0.087], ["Ge", 0.2458, 0.2487, 0.0887], ["Ge", 0.9995, 0.5037, 0.0895], ["Ge", 0.2482, 0.7524, 0.0872], ["Ge", 0.5008, 0.0018, 0.0875], ["Ge", 0.7485, 0.2497, 0.0851], ["Ge", 0.5024, 0.5022, 0.087], ["Ge", 0.7467, 0.7491, 0.089], ["Ge", 0.1228, 0.3802, 0.0463], ["Ge", 0.3708, 0.1248, 0.0443], ["Ge", 0.1252, 0.8849, 0.0437], ["Ge", 0.3752, 0.6278, 0.043], ["Ge", 0.6305, 0.3846, 0.0401], ["Ge", 0.8693, 0.1225, 0.037], ["Ge", 0.6341, 0.8806, 0.0432], ["Ge", 0.88, 0.6333, 0.0455], ["Ge", 0.9816, 0.2812, 1.0], ["Ge", 0.2689, 0.9828, 0.9952], ["Ge", 0.97, 0.791, 0.0044], ["Ge", 0.2651, 0.4836, 0.0009], ["Ge", 0.4801, 0.2694, 0.004], ["Ge", 0.7985, 0.9393, 0.996], ["Ge", 0.4881, 0.7723, 0.0018], ["Ge", 0.7802, 0.5013, 0.9962], ["O", 0.1235, 0.0214, 0.8102], ["Ho", 0.1662, 0.9721, 0.5948], ["O", 0.3851, 0.8349, 0.6863], ["Ho", 0.2609, 0.7655, 0.8197], ["O", 0.207, 0.7826, 0.7502], ["O", 0.7794, 0.6506, 0.4911], ["O", 0.4743, 0.566, 0.4968], ["Ho", 0.8828, 0.5195, 0.5301], ["Ho", 0.9121, 0.1484, 0.6121], ["Ho", 0.8622, 0.9282, 0.6901], ["O", 0.4614, 0.46, 0.7329], ["Ti", 0.4304, 0.7645, 0.9066], ["O", 0.9177, 0.3426, 0.566], ["Ho", 0.0002, 0.6857, 0.6335], ["O", 0.8779, 0.8673, 0.464], ["Ho", 0.9367, 0.858, 0.8447], ["Ho", 0.8484, 0.4343, 0.6284], ["Ho", 0.7374, 0.0925, 0.7711], ["Ti", 0.9324, 0.2554, 0.8404], ["O", 0.3252, 0.8279, 0.5666], ["O", 0.9141, 0.7518, 0.7871], ["Ho", 0.9075, 0.947, 0.5347], ["O", 0.4216, 0.9151, 0.8943], ["O", 0.5855, 0.0917, 0.8789], ["Ho", 0.9786, 0.3785, 0.7251], ["Ho", 0.3658, 0.2901, 0.8419], ["Ho", 0.5317, 0.2887, 0.7601], ["O", 0.5053, 0.6497, 0.5735], ["O", 0.1261, 0.8448, 0.8672], ["O", 0.372, 0.3749, 0.9876], ["Ho", 0.3247, 0.0559, 0.784], ["O", 0.789, 0.1046, 0.5534], ["O", 0.5259, 0.6238, 0.6771], ["O", 0.0567, 0.8533, 0.5564], ["Ho", 0.1376, 0.0364, 0.8819], ["O", 0.9175, 0.4273, 0.8257], ["O", 0.0465, 0.4878, 0.8885], ["O", 0.0364, 0.0957, 0.5636], ["O", 0.2659, 0.5716, 0.7006], ["O", 0.3436, 0.2502, 0.7733], ["O", 0.1123, 0.6187, 0.4606], ["Ho", 0.7019, 0.2911, 0.5554], ["Ho", 0.044, 0.6774, 0.7473], ["Ho", 0.5435, 0.9446, 0.8398], ["O", 0.2441, 0.035, 0.9448], ["O", 0.5597, 0.0828, 0.6369], ["Ho", 0.19, 0.8872, 0.6905], ["Ho", 0.3843, 0.7353, 0.6231], ["O", 0.9894, 0.4247, 0.4831], ["Ho", 0.5373, 0.5713, 0.8215], ["O", 0.7177, 0.258, 0.7437], ["O", 0.0742, 0.2324, 0.8646], ["O", 0.3016, 0.6904, 0.8885], ["O", 0.7496, 0.9333, 0.9445], ["O", 0.2842, 0.0577, 0.6421], ["Ho", 0.2701, 0.429, 0.7547], ["O", 0.0025, 0.2395, 0.7747], ["O", 0.6499, 0.6197, 0.771], ["O", 0.3326, 0.0985, 0.8485], ["O", 0.0241, 0.5111, 0.6549], ["O", 0.8456, 0.124, 0.8268], ["Ho", 0.6829, 0.2053, 0.6766], ["Ho", 0.4466, 0.7658, 0.5211], ["Ho", 0.7753, 0.0733, 0.8919], ["O", 0.1662, 0.3453, 0.7058], ["Ti", 0.047, 0.0859, 0.7672], ["O", 0.7921, 0.2919, 0.4908], ["O", 0.4233, 0.4344, 0.6329], ["O", 0.0453, 0.0194, 0.6488], ["O", 0.7138, 0.8095, 0.6941], ["O", 0.3659, 0.6174, 0.7931], ["O", 0.5113, 0.2958, 0.5687], ["O", 0.3736, 0.8675, 0.9825], ["O", 0.6997, 0.0366, 0.7087], ["O", 0.6828, 0.4398, 0.6742], ["Ho", 0.1032, 0.675, 0.9034], ["O", 0.9474, 0.2659, 0.6679], ["O", 0.235, 0.2865, 0.6244], ["Ho", 0.2123, 0.4626, 0.6474], ["O", 0.0012, 0.6134, 0.5679], ["O", 0.7311, 0.4924, 0.5712], ["O", 0.6301, 0.1251, 0.4648], ["O", 0.5318, 0.1832, 0.9641], ["O", 0.3644, 0.3759, 0.4658], ["Ho", 0.8189, 0.5944, 0.8007], ["O", 0.5177, 0.3836, 0.819], ["Ho", 0.1608, 0.348, 0.9166], ["O", 0.1723, 0.063, 0.7295], ["Ho", 0.4247, 0.1055, 0.9154], ["O", 0.7362, 0.8941, 0.8568], ["O", 0.0887, 0.4914, 0.7675], ["O", 0.8138, 0.634, 0.6393], ["Ho", 0.4332, 0.4763, 0.5652], ["O", 0.5656, 0.8371, 0.6176], ["O", 0.1768, 0.2332, 0.4898], ["Ho", 0.418, 0.2184, 0.6265], ["O", 0.9553, 0.006, 0.8889], ["O", 0.7509, 0.2652, 0.618], ["O", 0.9778, 0.0638, 0.4828], ["O", 0.5374, 0.7259, 0.9518], ["O", 0.7573, 0.5709, 0.948], ["O", 0.8832, 0.3919, 0.9768], ["Ho", 0.1498, 0.1782, 0.6709], ["O", 0.5063, 0.2744, 0.6865], ["Ho", 0.8498, 0.471, 0.8955], ["Ho", 0.1676, 0.7042, 0.5502], ["Ti", 0.5196, 0.4544, 0.6785], ["O", 0.067, 0.2378, 0.9585], ["O", 0.3977, 0.8847, 0.7986], ["O", 0.9168, 0.0087, 0.7497], ["Ti", 0.0857, 0.4855, 0.8276], ["O", 0.901, 0.6999, 0.8811], ["O", 0.007, 0.7892, 0.6926], ["O", 0.5401, 0.7338, 0.8663], ["O", 0.8772, 0.5478, 0.7353], ["O", 0.713, 0.5676, 0.8591], ["Ho", 0.6856, 0.693, 0.5934], ["O", 0.5446, 0.0891, 0.7851], ["O", 0.5101, 0.9304, 0.4957], ["O", 0.2744, 0.5757, 0.5882], ["O", 0.1975, 0.5148, 0.9536], ["O", 0.8395, 0.2797, 0.8867], ["O", 0.2284, 0.4153, 0.83], ["Ho", 0.3926, 0.6783, 0.7294], ["O", 0.034, 0.742, 0.9595], ["O", 0.7991, 0.0062, 0.6324], ["O", 0.1047, 0.6405, 0.8274], ["O", 0.2756, 0.7521, 0.4907], ["O", 0.1806, 0.7878, 0.6298], ["Ho", 0.7184, 0.7338, 0.9015], ["Ho", 0.9978, 0.2352, 0.5158], ["Ho", 0.7188, 0.6249, 0.7039], ["O", 0.7596, 0.8406, 0.5605], ["Ho", 0.5639, 0.9215, 0.6782], ["Ho", 0.6626, 0.9918, 0.5877], ["O", 0.3284, 0.2719, 0.9063]]}, "definitions": "The barrier for holes is the channel's valence edge less the insulator's, and that for electrons is the insulator's conduction edge less the channel's. By our own rule, the glass's valence edge passes over one filled level for every 20 anions, which in oxides usually puts it 0.2 to 0.7 eV under the highest, and with nitrogen can put it further. Its conduction edge passes over up to as many empty levels that are spread over fewer than ten atoms.", "run_times": ["r²SCAN and HSE06 on the channel's crystal in our DFT code (8 atoms): 44 s on 16 vCPUs (Intel Xeon).", "melt, quench and vibrations of the glass with PET-MAD, 6 runs (102 atoms): 1,034 to 1,215 s each on 4 vCPUs (Intel Xeon).", "r²SCAN relaxation of the glass in our DFT code, 6 runs (102 atoms): 118 to 416 s each on 16 vCPUs (AMD EPYC, Intel Xeon).", "levels of the glass in our DFT code, once with HSE06 and twice with dielectric-dependent PBE0, 6 runs (102 atoms): 356 to 651 s each on 16 vCPUs (AMD EPYC, Intel Xeon).", "melt and quench of the insulator on the channel with PET-MAD, 10 runs (224 atoms): 437 to 1,447 s each on 16 vCPUs (AMD EPYC, Intel Xeon).", "r²SCAN relaxation of the stack in our DFT code, 10 runs (224 atoms): 408 to 988 s each on 16 vCPUs (AMD EPYC, Intel Xeon)."]}